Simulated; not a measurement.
{"formula": "CsK2V3F12", "space_group": "P-1", "property": "effective masses", "method": {"name": "r²SCAN+U without spin–orbit coupling or phonons, as the bare bands' conductivity masses, averaged over each edge's carriers at 300 K", "program": "The DFT code and BoltzTraP2 26.3.1"}, "notes": ["A carrier's mass is the harmonic mean over directions.", "The distance to the next band is the least at one k-point, among the states within 0.1 eV of the edge.", "A density-of-states mass is that of one band with both spins which would hold as many carriers.", "The moments are held in their order, which a real crystal may have lost at 300 K. Another order, even of nearly the same energy, can halve or double a heavy mass.", "Values are capped at 50 mₑ. A heavier mass is only rough, and the interpolation's noise can make it far too light.", "These masses can depend strongly on the U, and with the same U two codes differed by a quarter in one of our tests. Real carriers in such a crystal may hop as small polarons, which are left out.", "Coordinates of k are in the reciprocal axes of the conventional cell.", "The remaining notes are on the crystal's structure and ground state.", "The crystal's structure is within 0.1 Å of space group C2/m.", "In our tests on five chlorides and bromides, the gap in r²SCAN with a U was up to 1.5 eV too narrow. We have tested no fluoride, whose gap may be several eV too narrow.", "r²SCAN+U can choose the wrong magnetic order, or give one to a crystal that really has none.", "With a U, an order of the d orbitals can distort a crystal far more than it really does."], "caution": "Some of these results are doubtful; see the notes after them.", "values": {"electron_mass_mₑ": "over 50", "electron_masses_by_direction_mₑ": {"at 13° from [01−1]": 45, "at 15° from [10−1]": "over 50", "at 6° from [111]": "over 50"}, "electron_density_of_states_mass_mₑ": 19, "effective_density_of_conduction_states_at_300_K_per_cm3": 2.1e+21, "conduction_bottom_at": "Γ", "distance_to_the_next_conduction_band_of_its_spin_eV": 0.01, "distance_to_the_conduction_bottom_of_the_other_spin_eV": 1.23, "hole_mass_mₑ": 43, "hole_masses_by_direction_mₑ": {"at 2° from [111]": 24, "at 11° from [10−1]": "over 50", "at 24° from the normal to the ac plane": "over 50"}, "hole_density_of_states_mass_mₑ": 14, "effective_density_of_valence_states_at_300_K_per_cm3": 1.4e+21, "valence_top_at": "zone-boundary point k = (0.5, 0.5, 0)", "distance_to_the_next_valence_band_of_its_spin_eV": 0.01, "distance_to_the_valence_top_of_the_other_spin_eV": "over 3"}, "structure": {"cell": {"a": 7.308, "b": 7.479, "c": 7.485, "alpha": 60.04, "beta": 65.3, "gamma": 65.28}, "sites": [["Cs", "1a", 0, 0, 0], ["K", "2i", 0.0892, 0.676, 0.6734], ["V", "1d", 0.5, 0, 0], ["V", "1e", 0.5, 0.5, 0], ["V", "1f", 0.5, 0, 0.5], ["F", "2i", 0.2128, 0.028, 0.5557], ["F", "2i", 0.2138, 0.5556, 0.0266], ["F", "2i", 0.2261, 0.122, 0.1252], ["F", "2i", 0.427, 0.1014, 0.7349], ["F", "2i", 0.4277, 0.7246, 0.0994], ["F", "2i", 0.4648, 0.297, 0.3071]], "relaxed_in": "r²SCAN+U (U = 1 eV on V)", "starting_structure": "a calculated one from the Alexandria database"}, "ground_state": {"method": "r²SCAN+U", "program": "dft", "energy_above_hull_meV_per_atom": 45, "magnetic_order": "ferromagnetic", "kind_of_order_is_decided_in_this_method": false}, "notes_on_the_results": {"notes": ["The conduction band comes within 0.02 eV of its bottom at the zone-boundary point k = (0.5, 0.5, 0.5) too.", "Electrons, whose edge lies at Γ: 45.4 mₑ at 13° from [01−1], 170 at 15° from [10−1] and 480 at 6° from [111], with a harmonic mean of 100. Their band comes within 0.02 eV of that edge at the zone-boundary point k = (0.5, 0.5, 0.5), where the gap counts as direct. Their density-of-states mass, that of one band with both spins which would hold as many carriers as all their valleys do, is 19.4 mₑ. At the edge's own wavevector, the next band of its spin lies 0.10 eV higher. Among the states within 0.1 eV of the edge, that vertical distance falls to about 0.01 eV. The other spin's edge lies about 1.23 eV higher.", "The valence band comes within 0.02 eV of its top at the zone-boundary point k = (0.5, 0.5, 0.5) too.", "Holes, whose edge lies at the zone-boundary point k = (0.5, 0.5, 0): 24.0 mₑ at 2° from [111], 69 at 11° from [10−1] and 75 at 24° from the normal to the ac plane, with a harmonic mean of 43.3. Their band comes within 0.02 eV of that edge at the zone-boundary point k = (0.5, 0.5, 0.5), where the gap counts as direct. Their density-of-states mass, that of one band with both spins which would hold as many carriers as all their valleys do, is 14.5 mₑ. At the edge's own wavevector, the next band of its spin lies 0.07 eV lower. Among the states within 0.1 eV of the edge, that vertical distance falls to about 0.01 eV. The other spin's edge lies about 3.09 eV lower.", "HSE06 puts the valence top at zone-boundary point k = (0.5, 0, 0), so the holes' masses may differ from these.", "The gap of these bands, 1.69 eV, is well under HSE06's, 3.32, but HSE06 can overstate the gaps of such compounds, so either may be the nearer.", "The remaining notes are on the crystal's structure and ground state.", "The crystal's relaxation moved far from the starting structure.", "The crystal's relaxation began in space group R-3m with 18 atoms in the primitive cell, and didn't keep that symmetry.", "The magnetic order is undecided, since an order that lay near or below parallel spins in rougher runs has no final run on this structure."], "on_the_method": {"known_error": "We have no test on magnets or on bands as narrow as its electrons' and holes', whose masses depend strongly on the functional and the U, and whose real carriers often hop as small polarons."}}, "run_times": {"this_property": ["r²SCAN+U single point with band energies, 5 runs (18 atoms, 128 k-points, spin-polarised): from 44 s (bands at 106 k-points) to 2.9 min (bands at 320 k-points) on 16 vCPUs (Intel Xeon), summing to 7.3 min.", "BoltzTraP2, band interpolation and Boltzmann transport (18 atoms, 8 bands, 376 irreducible k-points): 6 s on 4 vCPUs (AMD EPYC).", "Together these used 2.0 vCPU-hours."]}}